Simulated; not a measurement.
{"formula": "Mg3Pt4Sn", "space_group": "I4/mmm", "property": "relaxed structure and formation energy", "method": {"name": "r²SCAN", "program": "our DFT code", "known_error": "On alloys and other crystals with few anions or none in our tests, it missed measured formation enthalpies by 0.05 eV per atom and volumes by 1.5% on average. Its competing phases and elements may have used any of our builds. Put on one zero, their energies agreed within 0.13 meV per atom in nine of ten, but about one magnetic run in fifty ended in another state."}, "notes": ["A learned potential took the relaxation's first steps, and DFT finished it. No distortion of lower symmetry was looked for, except any that an order of spins or orbitals brings, so the crystal may be unstable against one.", "The values with spin–orbit coupling rest on a further run, with no atom moved. All the others leave it out. In our tests on six compounds, our DFT code and VASP differed by 0.01 eV per atom on average in the coupling's effect on the formation energy.", "The hull is built from a list of measured and predicted phases of these elements, in the same method. Most of those were relaxed by a learned potential and then loosely by DFT, which in a few left the potential's cell as it was.", "In our tests the cohesive energies of 22 transition metals missed by 0.4 eV per atom on average, and a compound carries its elements' errors in proportion.", "The states at the Fermi level are averaged over about 0.1 eV.", "A label such as Mg1 counts that element's sites, in the structure's order.", "The formation energy is relative to hcp Mg, fcc Pt and grey Sn.", "Our list of phases has no other structure of this formula, so none was compared.", "r²SCAN puts grey tin, the reference for Sn, about 0.1 eV per atom too far below white tin, the metal (against the real difference in Mehl et al., arXiv:2010.07168). So a metal's formation energy can be about 0.1 eV too high for each Sn atom, as our fit to measured intermetallics also finds, with a wide scatter. That changes its energy above the hull only where elemental Sn is a competing phase."], "structure": {"cell": {"a": 4.178, "c": 14.731}, "sites": [["Mg", "2a", 0, 0, 0], ["Mg", "4e", 0, 0, 0.2485], ["Pt", "8g", 0, 0.5, 0.1257], ["Sn", "2b", 0, 0, 0.5]], "relaxed_in": "r²SCAN", "before_relaxation": {"source": "a calculated one from the Alexandria database", "space_group": "I4/mmm", "cell": {"a": 4.196, "c": 14.991}, "sites": [["Mg", "2a", 0, 0, 0], ["Mg", "4e", 0, 0, 0.2486], ["Pt", "8g", 0, 0.5, 0.1259], ["Sn", "2b", 0, 0, 0.5]]}}, "values": {"formation_energy_eV_per_atom": -0.788, "energy_above_hull_meV_per_atom": 47, "cohesive_energy_eV_per_atom": 4.68, "band_gap_eV": 0.0, "states_at_fermi_level_per_eV_per_atom": 0.24, "unenhanced_sommerfeld_coefficient_mJ_per_K2_per_mol_of_atoms": 0.58, "density_g_per_cm3": 12.56, "volume_Å3_per_atom": 16.07, "magnetic_order": "none", "formation_energy_with_spin_orbit_eV_per_atom": -0.75, "band_gap_with_spin_orbit_eV": 0.0, "states_at_fermi_level_with_spin_orbit_per_eV_per_atom": 0.25, "dimensions_of_bonding": 3, "is_polar": false, "nearest_neighbours_Å": {"Mg–Pt": 2.76, "Pt–Sn": 2.79}, "neighbours": {"Mg1": "8 Pt at 2.79 Å and 4 Sn at 2.95 Å [cuboctahedron]", "Mg2": "8 Pt (4 at 2.76 and 4 at 2.79 Å) and 4 Mg at 2.95 Å [cuboctahedron]", "Pt": "6 Mg (2 at 2.76 and 4 at 2.79 Å), 2 Sn at 2.79 Å and 4 Pt at 2.95 Å [cuboctahedron]", "Sn": "8 Pt at 2.79 Å and 4 Mg at 2.95 Å [cuboctahedron]"}, "lowest_mixture_of_other_formulas": [{"formula": "MgPt", "space_group": "P4/mmm", "share_of_atoms": 0.75, "formation_energy_eV_per_atom": -0.912, "structure_is_by_analogy": true}, {"formula": "PtSn", "space_group": "P6_3/mmc", "share_of_atoms": 0.25, "formation_energy_eV_per_atom": -0.607, "structure_is_from": "the Materials Project"}], "energy_above_that_mixture_meV_per_atom": 47}, "notes_on_the_results": {"notes": ["No lower state came from starting with parallel spins.", "Its electrons could fill whole bands, but these overlap the next by at least 1.42 eV."]}, "run_times": {"relaxation_and_ground_state": ["The learned potential PET-MAD, first guess at the structure, which DFT may not use (8 atoms): 21 s on 4 vCPUs (AMD EPYC).", "Our DFT code, r²SCAN single point, 5 runs (8 atoms): from 6 s (243 k-points, light settings) to 12 s (800 k-points) on 4 vCPUs (AMD EPYC), summing to 41 s.", "Our DFT code, r²SCAN relaxation (8 atoms, 288 k-points, 9 steps): 19 s on 4 vCPUs (AMD EPYC).", "Our DFT code, r²SCAN single point with band energies (8 atoms, 400 k-points, bands at 172 k-points): 22 s on 4 vCPUs (AMD EPYC).", "Our DFT code, r²SCAN single point with density of states (8 atoms, 147 k-points, 1,176-point k-mesh for the density of states): 11 s on 4 vCPUs (AMD EPYC).", "Our DFT code, r²SCAN+SOC single point with density of states (8 atoms, 147 k-points, 1,176-point k-mesh for the density of states): 15 s on 16 vCPUs (AMD EPYC).", "Together these used 12 vCPU-minutes."]}}